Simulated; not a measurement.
{"title": "On CoF₂(110), one Co atom takes 1 acac in exchange for the surface's halide", "sort": "ligand exchange", "process": "A model of a step in thermal atomic layer etching. Materials and reagents are varied systematically, so this pair needn't be a known or workable etch.", "surface": "CoF₂(110). The reacting atom is one of the top Co atoms, chosen for its low coordination. It starts with 5 F as neighbours, of which no F is terminal.", "notation": "Each energy is that of its equation's right side less the left, so it's negative where energy is released. What isn't in square brackets is a gas. acac is acetylacetonate.", "series": [{"series": "On fluorides and fluorinated surfaces, a metal atom takes 1 acac in exchange for the surface's halide", "what_changes": "the surface", "here": "CoF₂(110)"}, {"series": "On the (110) face of a rutile difluoride, a metal atom takes 1 acac in exchange for the surface's halide", "what_changes": "the compound", "here": "CoF₂"}, {"series": "On CoF₂(110), one Co atom takes 1 of an anionic ligand in exchange for the surface's halide", "what_changes": "the ligand", "here": "acac"}, {"series": "On CoF₂(110), one Co atom takes one acac after another", "what_changes": "their number", "here": 1}], "method": {"slab": "The slab was cut from the crystal, at r²SCAN+rVV10's lattice, as a stoichiometric and nonpolar one whose ending the learned potential PET-MAD chose. Both its sides were relaxed in r²SCAN+rVV10 before its lowest atoms were held. Its ions start in high spin, in an antiferromagnetic order. The searches for lower electronic states keep that order, and no Hubbard U is used. For this record DFT relaxed all but the 30 held atoms of the slab's 108 (Co₃₆F₇₂), in a periodic cell of 11.58 by 11.58 Å at 111° (1.25 nm²) that is 27.5 Å high.", "dft": "Plane-wave PAW DFT in our DFT code, with a cutoff of 570 eV (around which the plane waves fade out), the Γ point alone, Gaussian smearing of 0.02 eV and a dipole correction. Each gas is one molecule in a box, at the same cutoff. Structures were converged on r²SCAN+rVV10's own forces, to 0.03 eV/Å unless a doubt says otherwise, by our optimiser, in which a learned potential only chooses the next point. Each energy is then a single point with a search for lower electronic states, magnetic ones included. The values in HSE06-D3(BJ), rev-vdW-DF2 and RPBE are such single points on r²SCAN+rVV10's structures, and not those methods' own minima or saddles. RPBE has no dispersion term, so can put a state that dispersion binds, as it does a large adsorbed molecule, far too high.", "search": "Each changed surface was searched with the potential PET-MAD-S 1.6, learned from r²SCAN without spin, with D3(BJ) added, in 144 to 528 relaxations from random starts, short hot dynamics, ligands placed anew and hops of anions. That potential was shown Mg in place of Co, and Zn for the reacting atom. The lowest forms were then annealed and ranked again by a second learned potential, for further starts. Only forms in which every ligand is whole and bonded to the reacting atom, and no other metal atom has moved by over 1.6 Å, were counted. Those counts include a deeper search, from new starts and with more moves of anions, for the surface without its Co atom and 2 F. The vacancy was also searched without the limit on moves. Molecules' shapes and spins were searched with the learned potential OrbMol-v2. DFT relaxed the lowest one or few of each, and its own lowest is given. A lower form may exist.", "crystal": "The bulk crystal is CoF₂ in the space group P4_2/mnm, relaxed in r²SCAN+rVV10, with a 5×5×7 mesh of k-points. It starts as an antiferromagnet, and its largest moment in μB ends at 2.8 in HSE06-D3(BJ), 2.6 in RPBE, 2.6 in rev-vdW-DF2 and 2.7 in r²SCAN+rVV10."}, "known_errors": ["This sort missed our check against the temperatures at which chlorosilanes and TiCl₄ begin to etch fluoride powders, which tests only an order. Over 17 cases, the energy of an atom's whole removal from one flat face in r²SCAN+rVV10 put 28 of 38 like pairs (74%) in the measured order, where the mark was 75% and chance gives 50%. Those cases rest on seven slabs, and no other ligand or sort of surface was tested.", "A search with twice the effort and another seed led DFT to a form of one of the changed surfaces over 0.1 eV lower in 11 of 46 repeated cases (by up to 1.33 eV). Those repeats were made without any deeper search. On halides, slabs with 1.5 to 2.1 times the atoms changed 12 cases' energies by 0.076 eV on average (2.1% of their mean size), and by at most 0.22. VASP, on the same structures and where it found the same total moments, changed 26 cases' energies by 0.035 eV on average (1.3% of their mean size), and by at most 0.18. A finer k-mesh changed 24 cases' energies by 0.007 eV on average (0.2% of their mean size), and by at most 0.08.", "With two or more ligands on the atom, one search alone can miss a far lower form. ", "Molecules and crystals passed our check of the changes between like cases, against measured or tabulated enthalpies, which include the vibrations that these energies lack. r²SCAN+rVV10's mean errors, with their shares of the enthalpies' mean size, were 0.17 eV (5%) for 19 sublimations of halides, 0.10 eV (9%) for 13 gaseous dimers and adducts, 0.31 eV (33%) for 9 gas reactions that each exchange two to four F for Cl (half of it from InF₃ alone) and 0.33 eV (35%) for 4 reactions that form gaseous acetylacetonates. In the first two groups its values mostly lie above the enthalpies. On r²SCAN+rVV10's structures the four shares were 4, 8, 50 and 52% in HSE06-D3(BJ); 11, 10, 39 and 46% in rev-vdW-DF2; 43, 42, 41 and 53% in RPBE; 4, 5, 35 and 24% in ωB97M-V.", "Energies are electronic ones, extrapolated to no smearing, with no zero-point, thermal or entropy terms and no spin–orbit coupling. They hold for this slab and coverage, and the slab's size wasn't varied for this case.", "These are differences between minima. No barrier was calculated, nor any decomposition of the ligands, and each gas is the one written molecule, though some would condense or form larger ones."], "values": [{"quantity": "energy to take up the last ligand from its acid", "definition": "[the starting surface] + Hacac → [the surface with 1 acac on its Co atom and 1 F fewer] + HF", "eV": {"r²SCAN+rVV10": -0.66, "HSE06-D3(BJ)": -0.56, "rev-vdW-DF2": -0.63, "RPBE": 0.22}, "agreement": "The 3 methods with dispersion agree on the sign, and span 0.10 eV, or 15% of r²SCAN+rVV10's value. RPBE, without dispersion, has the opposite sign to r²SCAN+rVV10."}, {"quantity": "energy for the atom to leave with its ligands", "definition": "[the surface with 1 acac on its Co atom and 1 F fewer] → [the surface without its Co atom and 2 F] + CoF(acac)", "eV": {"r²SCAN+rVV10": 4.27, "HSE06-D3(BJ)": 3.95, "rev-vdW-DF2": 3.09, "RPBE": 1.09}, "agreement": "The 3 methods with dispersion agree on the sign, and span 1.18 eV, or 28% of r²SCAN+rVV10's value. RPBE, without dispersion, has the same sign as r²SCAN+rVV10."}, {"quantity": "energy for the atom to leave as its plain halide", "definition": "[the starting surface] → [the surface without its Co atom and 2 F] + CoF₂", "eV": {"r²SCAN+rVV10": 4.46, "HSE06-D3(BJ)": 4.17, "rev-vdW-DF2": 3.26, "RPBE": 1.94}, "agreement": "The 3 methods with dispersion agree on the sign, and span 1.20 eV, or 27% of r²SCAN+rVV10's value. RPBE, without dispersion, has the same sign as r²SCAN+rVV10."}, {"quantity": "energy of the whole removal from this site", "definition": "[the starting surface] + Hacac → [the surface without its Co atom and 2 F] + CoF(acac) + HF", "eV": {"r²SCAN+rVV10": 3.61, "HSE06-D3(BJ)": 3.4, "rev-vdW-DF2": 2.47, "RPBE": 1.31}, "agreement": "The 3 methods with dispersion agree on the sign, and span 1.14 eV, or 32% of r²SCAN+rVV10's value. RPBE, without dispersion, has the same sign as r²SCAN+rVV10."}, {"quantity": "energy of the vacancy's healing", "definition": "[the surface without its Co atom and 2 F] → [the surface without its Co atom and 2 F, with its other metal atoms free to change sites]", "eV": {"HSE06-D3(BJ)": -0.55, "rev-vdW-DF2": -0.46, "RPBE": -0.29}}, {"quantity": "energy of the whole removal from the bulk crystal", "definition": "[one Co atom's share of the bulk crystal] + Hacac → CoF(acac) + HF", "eV": {"r²SCAN+rVV10": 2.36, "HSE06-D3(BJ)": 2.25, "rev-vdW-DF2": 1.59, "RPBE": 0.87}, "agreement": "The 3 methods with dispersion agree on the sign, and span 0.77 eV, or 33% of r²SCAN+rVV10's value. RPBE, without dispersion, has the same sign as r²SCAN+rVV10."}, {"quantity": "energy to take up the last ligand from another reagent", "definition": "[the starting surface] + Sn(acac)₂ → [the surface with 1 acac on its Co atom and 1 F fewer] + SnF(acac)", "eV": {"r²SCAN+rVV10": -0.89, "HSE06-D3(BJ)": -0.78, "rev-vdW-DF2": -0.89, "RPBE": -0.34}, "agreement": "The 3 methods with dispersion agree on the sign, and span 0.11 eV, or 12% of r²SCAN+rVV10's value. RPBE, without dispersion, has the same sign as r²SCAN+rVV10."}, {"quantity": "energy of the whole removal from this site by that reagent", "definition": "[the starting surface] + Sn(acac)₂ → [the surface without its Co atom and 2 F] + CoF(acac) + SnF(acac)", "eV": {"r²SCAN+rVV10": 3.38, "HSE06-D3(BJ)": 3.17, "rev-vdW-DF2": 2.21, "RPBE": 0.75}, "agreement": "The 3 methods with dispersion agree on the sign, and span 1.17 eV, or 35% of r²SCAN+rVV10's value. RPBE, without dispersion, has the same sign as r²SCAN+rVV10."}], "notes": ["In RPBE and rev-vdW-DF2 a slab has next to no gap where r²SCAN+rVV10 gives it one, so those values are less sure.", "The energies of leaving and removal are to the vacancy at the atom's own site. Adding the energy of healing gives them once its neighbours have moved.", "HSE06-D3(BJ)'s values are less sure, since the program warned of the starting surface, the surface with 1 acac on its Co atom and 1 F fewer, the surface without its Co atom and 2 F and the surface without its Co atom and 2 F, with its other metal atoms free to change sites (dispersion reference change).", "D3's coefficients for Co switch near these structures, by a step of about 0.05 eV for each such atom, so HSE06-D3(BJ)'s values, and any that build on them, are less sure.", "rev-vdW-DF2's values are less sure, since the program warned of the surface without its Co atom and 2 F, with its other metal atoms free to change sites (unconfirmed state).", "RPBE's values are less sure, since the program warned of CoF₂ (changed orbitals)."], "states": {"about": "All of these are r²SCAN+rVV10's, unless a key names another method. An atom's number is its place in the cell, and a bonded neighbour is any atom within about 1.3 times the sum of the covalent radii. Atoms' moments are Hirshfeld's. A slab's gap and edges are those of the whole thin slab at its k-points, surface states and underside included, so they aren't the material's own. Where a molecule has no bound empty level, its LUMO is a state of its box. The dipole is the whole cell's, and is positive where its positive end is on top. Numbers differ from state to state. Positions are those of the reacting atom, its ligands and their bonded neighbours, or of the atoms around a vacancy, with the vacuum along +z.", "each": [{"state": "the starting surface", "formula": "Co₃₆F₇₂", "bonded_neighbours_Å": {"Co30": "F54 1.97, F92 2.01, F64 2.01, F82 2.02, F85 2.02"}, "bonds_that_tie_it_to_the_surface_Å": {"Co30": [1.97, 2.01, 2.01, 2.02, 2.02]}, "bader_charges_e": {"Co30": 1.52}, "moments_muB": {"cell": 0.0, "Co30": 2.74, "sizes on the other Co": "2.70 to 2.74"}, "gap_eV": {"r²SCAN+rVV10": 1.0, "HSE06-D3(BJ)": 4.01}, "band_edges_from_the_vacuum_eV": {"r²SCAN+rVV10": {"highest_filled": -5.92, "lowest_empty": -4.93}, "HSE06-D3(BJ)": {"highest_filled": -7.47, "lowest_empty": -3.46}}, "dipole_e_Å": 0.0, "positions_Å": "Co30 8.13 6.21 13.73; F54 8.09 6.16 11.76; F64 7.51 8.12 13.62; F82 8.76 4.32 14.08; F85 6.14 6.12 14.08; F92 10.13 6.32 13.62"}, {"state": "the surface with 1 acac on its Co atom and 1 F fewer", "formula": "Co₃₆C₅H₇O₂F₇₁", "other_starts_relaxed_by_dft_lie_higher_by_eV": [0.05, 0.25], "bonded_neighbours_Å": {"Co30": "O114 1.90, F54 2.01, F85 2.08, F82 2.08, F92 2.09, F64 2.09"}, "bonds_that_tie_it_to_the_surface_Å": {"Co30": [2.01, 2.08, 2.08, 2.09, 2.09]}, "ligands'_bonds_to_metal_atoms_Å": ["acac: O108–Co27 2.04, O108–Co29 2.04, O114–Co30 1.90"], "rise_from_its_starting_place_Å": 0.11, "bader_charges_e": {"Co30": 1.53, "O108": -1.27, "O114": -1.24, "sum over the ligands": -0.67}, "moments_muB": {"cell": 0.0, "Co30": 2.69, "sizes on the other Co": "2.69 to 2.74"}, "gap_eV": {"r²SCAN+rVV10": 0.86, "HSE06-D3(BJ)": 3.82}, "band_edges_from_the_vacuum_eV": {"r²SCAN+rVV10": {"highest_filled": -4.85, "lowest_empty": -3.99}, "HSE06-D3(BJ)": {"highest_filled": -6.36, "lowest_empty": -2.54}}, "dipole_e_Å": 0.7, "positions_Å": "Co27 11.36 8.06 13.82; Co29 8.70 9.89 13.82; Co30 8.21 6.33 13.83; F54 8.13 6.21 11.83; F64 7.50 8.28 13.59; F82 8.83 4.35 13.91; F85 6.14 6.19 13.91; F92 10.29 6.37 13.59; O108 9.91 8.80 15.05; C109 9.99 8.91 16.35; C110 10.80 10.06 16.87; C111 9.37 8.04 17.22; C112 8.58 6.91 16.88; C113 8.01 6.09 18.00; O114 8.34 6.53 15.71; H115 11.82 9.96 16.50; H116 10.81 10.11 17.95; H117 10.38 10.99 16.47; H118 9.49 8.23 18.28; H119 7.39 5.29 17.60; H120 7.42 6.73 18.67; H121 8.81 5.66 18.60"}, {"state": "Hacac", "formula": "C₅H₈O₂", "bonded_neighbours_Å": {"H1": "O8 1.03"}, "bader_charges_e": {"H1": 0.65, "O8": -1.2}}, {"state": "HF", "formula": "HF", "bonded_neighbours_Å": {"H1": "F2 0.92"}, "bader_charges_e": {"H1": 0.72, "F2": -0.72}}, {"state": "the surface without its Co atom and 2 F", "formula": "Co₃₅F₇₀", "other_starts_relaxed_by_dft_lie_higher_by_eV": [0.1, 0.16], "bonded_neighbours_Å": {"F53": "Co18 1.96, Co8 1.96", "F81": "Co35 1.87, Co21 1.99", "F84": "Co30 1.87, Co23 1.99", "Co35": "F81 1.87, F78 1.99, F97 2.00, F88 2.08, F99 2.11", "F63": "Co29 1.94, Co30 2.00", "Co27": "F98 1.92, F97 1.94, F89 2.04, F91 2.06, F90 2.09", "Co29": "F98 1.92, F63 1.94, F93 2.04, F91 2.05, F92 2.09", "Co21": "F95 1.95, F81 1.99, F94 2.00, F83 2.12, F80 2.15"}, "moments_muB": {"cell": -3.0, "sizes on the other Co": "2.69 to 2.74"}, "gap_eV": {"r²SCAN+rVV10": 0.82, "HSE06-D3(BJ)": 3.79}, "dipole_e_Å": 0.14, "positions_Å": "Co21 7.61 2.67 13.91; Co27 11.14 7.88 13.63; Co29 8.61 9.62 13.63; Co35 10.79 4.32 13.81; F53 8.21 6.33 11.79; F63 6.88 9.22 14.44; F81 8.95 4.13 14.11; F84 5.89 6.23 14.11"}, {"state": "CoF(acac)", "formula": "CoC₅H₇O₂F", "other_starts_relaxed_by_dft_lie_higher_by_eV": [0.0], "bonded_neighbours_Å": {"Co1": "F2 1.75, O9 1.88, O3 1.88"}, "bader_charges_e": {"Co1": 1.33, "F2": -0.7, "O3": -1.21, "O9": -1.21}, "moments_muB": {"molecule": 3.0, "Co1": 2.6, "F2": 0.17, "O3": 0.11, "O9": 0.11}, "homo_lumo_gap_eV": {"r²SCAN+rVV10": 2.03, "HSE06-D3(BJ)": 4.44}, "positions_Å": "Co1 10.64 10.11 7.72; F2 11.69 10.72 6.46; O3 10.87 8.78 9.02; C4 10.00 8.42 9.89; C5 10.44 7.33 10.82; C6 8.72 8.97 10.00; C7 8.22 9.99 9.18; C8 6.84 10.51 9.37; O9 8.88 10.53 8.22; H10 11.35 7.63 11.33; H11 9.67 7.08 11.55; H12 10.68 6.44 10.23; H13 8.07 8.59 10.78; H14 6.32 10.03 10.20; H15 6.88 11.59 9.54; H16 6.26 10.36 8.46"}, {"state": "CoF₂", "formula": "CoF₂", "other_starts_relaxed_by_dft_lie_higher_by_eV": [0.0], "bonded_neighbours_Å": {"Co1": "F3 1.71, F2 1.71"}, "bader_charges_e": {"Co1": 1.3, "F3": -0.65}, "moments_muB": {"molecule": 3.0, "Co1": 2.65, "F2": 0.17, "F3": 0.17}}, {"state": "the surface without its Co atom and 2 F, with its other metal atoms free to change sites", "formula": "Co₃₅F₇₀", "other_starts_relaxed_by_dft_lie_higher_by_eV": [0.59], "bonded_neighbours_Å": {"Co23": "F84 1.95, F53 1.97, F91 2.04, F63 2.04, F81 2.07", "F53": "Co23 1.97, Co18 2.04, Co8 2.05", "F84": "Co30 1.95, Co23 1.95", "F81": "Co35 2.04, Co21 2.05, Co23 2.07", "F91": "Co35 2.00, Co23 2.04, Co27 2.10", "F63": "Co29 2.02, Co30 2.04, Co23 2.04", "Co21": "F83 1.90, F96 1.95, F82 2.04, F80 2.04, F81 2.05", "Co25": "F86 1.90, F97 1.94, F88 2.03, F89 2.04, F87 2.05"}, "moments_muB": {"cell": -3.0, "sizes on the other Co": "2.69 to 2.75"}, "gap_eV": {"r²SCAN+rVV10": 0.87, "HSE06-D3(BJ)": 3.88}, "dipole_e_Å": 0.31}, {"state": "Sn(acac)₂", "formula": "SnC₁₀H₁₄O₄", "bonded_neighbours_Å": {"Sn1": "O8 2.15, O22 2.15, O2 2.26, O16 2.26"}, "bader_charges_e": {"Sn1": 1.45, "O22": -1.25}}, {"state": "SnF(acac)", "formula": "SnC₅H₇O₂F", "bonded_neighbours_Å": {"Sn1": "F2 1.96, O9 2.13, O3 2.13"}, "bader_charges_e": {"Sn1": 1.44, "F2": -0.76, "O9": -1.25}}]}, "run_times": ["r²SCAN+rVV10 relaxation in our DFT code, with the learned potential PET-MAD choosing the steps, 9 runs (105 to 121 atoms): 1,348 to 7,680 s each on 16 vCPUs (AMD EPYC, Intel Xeon).", "r²SCAN+rVV10 single point in our DFT code, with a search for lower electronic states, 9 runs (105 to 121 atoms): 1,163 to 3,924 s each on 16 vCPUs (AMD EPYC, AMD EPYC 9755, Intel Xeon, Intel Xeon 6975P-C).", "search for low forms with the learned potential PET-MAD and D3(BJ), 6 runs (105 to 121 atoms): 1,372 to 4,409 s each on 16 vCPUs (AMD EPYC).", "rev-vdW-DF2 single point in our DFT code, with a search for lower electronic states, 4 runs (105 to 121 atoms): 337 to 1,657 s each on 16 vCPUs (AMD EPYC, Intel Xeon).", "RPBE single point in our DFT code, with a search for lower electronic states, 4 runs (105 to 121 atoms): 703 to 1,770 s each on 16 vCPUs (Intel Xeon).", "HSE06-D3(BJ) single point in our DFT code, with a search for lower electronic states, 2 runs (105 to 108 atoms): 4,300 to 6,522 s each on 16 vCPUs (Intel Xeon).", "anneals by molecular dynamics, and relaxations with a learned potential, and not DFT, 3 runs (105 to 121 atoms): 95 to 117 s each on one shared H100.", "HSE06-D3(BJ) single point in our DFT code, with a search for lower electronic states, 2 runs (105 to 121 atoms): 85 to 113 s each on one H100.", "search for a molecule's low forms with the learned potential OrbMol-v2, 6 runs (2 to 29 atoms): 16 to 932 s each on 8 vCPUs (AMD EPYC).", "r²SCAN+rVV10 relaxation of a molecule in our DFT code, with the learned potential OrbMol-v2 choosing the steps, 8 runs (2 to 29 atoms): 12 to 823 s each on 16 vCPUs (AMD EPYC).", "r²SCAN+rVV10 single point of a molecule in our DFT code, with a search for lower electronic states, 5 runs (2 to 16 atoms): 32 to 192 s each on 8 vCPUs (AMD EPYC).", "rev-vdW-DF2 single point of a molecule in our DFT code, with a search for lower electronic states, 4 runs (2 to 16 atoms): 18 to 92 s each on 8 vCPUs (AMD EPYC).", "RPBE single point of a molecule in our DFT code, with a search for lower electronic states, 4 runs (2 to 16 atoms): 9 to 57 s each on 8 vCPUs (AMD EPYC).", "HSE06-D3(BJ) single point of a molecule in our DFT code, with a search for lower electronic states, 4 runs (3 to 29 atoms): 13 to 25 s each on one H200.", "ωB97M-V single point of a molecule in our DFT code, with a search for lower electronic states, 4 runs (3 to 29 atoms): 19 to 29 s each on one H200.", "HSE06-D3(BJ) single point of a molecule in our DFT code, with a search for lower electronic states (2 atoms): 19 s on 8 vCPUs (AMD EPYC).", "ωB97M-V single point of a molecule in our DFT code, with a search for lower electronic states (2 atoms): 66 s on 8 vCPUs (AMD EPYC).", "r²SCAN+rVV10 single point of a molecule in our DFT code, with a search for lower electronic states, 3 runs (16 to 29 atoms): 47 to 277 s each on 16 vCPUs (AMD EPYC, AMD EPYC 9755, Intel Xeon).", "rev-vdW-DF2 single point of a molecule in our DFT code, with a search for lower electronic states, 2 runs (16 to 29 atoms): 32 to 110 s each on 16 vCPUs (AMD EPYC, AMD EPYC 9755).", "RPBE single point of a molecule in our DFT code, with a search for lower electronic states, 2 runs (16 to 29 atoms): 17 to 60 s each on 16 vCPUs (AMD EPYC, Intel Xeon 6975P-C).", "HSE06-D3(BJ) single point of a molecule in our DFT code, with a search for lower electronic states (16 atoms): 19 s on one H100.", "ωB97M-V single point of a molecule in our DFT code, with a search for lower electronic states (16 atoms): 50 s on one H100.", "r²SCAN+rVV10 single point of the bulk crystal in our DFT code, with a search for lower electronic states (6 atoms): 12 s on 16 vCPUs (AMD EPYC).", "rev-vdW-DF2 single point of the bulk crystal in our DFT code, with a search for lower electronic states (6 atoms): 8 s on 16 vCPUs (AMD EPYC).", "RPBE single point of the bulk crystal in our DFT code, with a search for lower electronic states (6 atoms): 7 s on 16 vCPUs (AMD EPYC).", "HSE06-D3(BJ) single point of the bulk crystal in our DFT code, with a search for lower electronic states (6 atoms): 18 s on one H200."]}